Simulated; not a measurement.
{"formula": "Tl4Ru2OCl10", "space_group": "I4/mmm", "property": "Mössbauer parameters", "of": {"nucleus": "99Ru"}, "method": {"name": "r²SCAN+rVV10", "program": "dft", "known_error": "In our tests its isomer shifts missed 11 measured ones by 0.06 mm/s on average, of a range of 1.9."}, "notes": ["The parameters are for atoms at rest. Velocities are for the γ ray of 89.4 keV. The coupling is eQVzz, for the excited level's tabulated quadrupole moment Q of +231 mb (Stone, IAEA, INDC(NDS)-0833, 2021).", "The hyperfine field rests on the calculated magnetic order, leaves out its orbital and dipolar parts, which can be as large, and isn't given as a value. In our tests on two oxides, with parallel spins, it was 0.9 and 2.9 times the measured one.", "The isomer shift is against Ru metal, from the density at the nucleus by a straight line that is fitted to the measured shifts of 11 sites. Four of those are complex ions, which we calculated in salts of our own choice. We haven't compared this nucleus's calculated couplings with measured ones.", "Spin–orbit coupling is left out, which can move the gradients at and beside Tl. In our tests it moved some heavy elements' by next to nothing, and Bi's in Bi₂Se₃ by over half.", "The gradients are those of the magnetic state, whose order, uneven filling of the orbitals or slight distortion can give a site a gradient or an asymmetry that the structure's symmetry forbids.", "The gradient at Ru depends on how its open d shell is filled, which spin–orbit coupling, left out here, can change. In our tests on four salts of Fe with nearly degenerate d orbitals, the splittings were mostly 1.6 to 3 times too large.", "The remaining notes are on the crystal's structure and ground state.", "Without a U, the gap in r²SCAN+rVV10 of a compound with moments on an open d shell can be several times too narrow.", "The magnetic orders were compared without spin–orbit coupling, which is strong on Ru, and can change which is lowest.", "r²SCAN+rVV10 can choose the wrong magnetic order, or give one to a crystal that really has none."], "caution": "The crystal's structure or ground state is in some doubt; see the notes after the results.", "structure": {"cell": {"a": 7.131, "c": 16.919}, "sites": [["Tl", "4c", 0, 0.5, 0], ["Tl", "4d", 0, 0.5, 0.25], ["Ru", "4e", 0, 0, 0.1081], ["O", "2a", 0, 0, 0], ["Cl", "4e", 0, 0, 0.2451], ["Cl", "16m", 0.2351, 0.2351, 0.1156]], "relaxed_in": "r²SCAN+rVV10", "starting_structure": "a guess, made by putting other elements into another crystal's structure, and relaxing or resizing it with learned potentials"}, "values": {"sites": {"Ru": {"isomer_shift_mm_per_s": -0.35, "quadrupole_coupling_mm_per_s": 0.72, "Vzz_1e21_V_per_m2": 9.32, "asymmetry": 0.0, "Vzz_axis": "along c (towards a neighbouring O)", "contact_hyperfine_field_T": null}}}, "ground_state": {"method": "r²SCAN+rVV10", "program": "dft", "energy_above_hull_meV_per_atom": 0, "magnetic_order": "antiferromagnetic"}, "notes_on_the_results": {"notes": ["At Ru the calculation gives a contact hyperfine field of size 24.2 T.", "By Löwdin's projections, Ru's d orbitals hold 6.53 electrons, and dxy + dx²−y² − (dxz + dyz)/2 − dz² is +0.66, with z along the axis of Vzz. These counts move charge from anions to cations, so they compare only between sites with like neighbours, and to about 0.03 electron. A positive imbalance makes Vzz more positive, but uneven p orbitals, which aren't counted, often outweigh it.", "The remaining notes are on the crystal's structure and ground state.", "The ground state's band edges weren't searched for again with spin–orbit coupling, so its gap with that may be too wide."]}, "run_times": {"this_property": ["r²SCAN+rVV10 single point with electric field gradients (34 atoms, 48 k-points, spin-polarised): 2.3 min on 16 vCPUs (Intel Xeon).", "r²SCAN+rVV10 single point (34 atoms, 48 k-points, spin-polarised): 2.3 min on 16 vCPUs (Intel Xeon).", "Together these used 74 vCPU-minutes."]}}